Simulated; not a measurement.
{"formula": "La3VO6", "space_group": "Cmc2_1", "property": "surface energy and band edges", "of": {"face": "(1 0 0)", "termination": "half a plane of O, with La at 1.38 Å, half a plane of O at 1.78 Å and LaVO2 at 3.21 Å beneath it as cut"}, "method": {"name": "r²SCAN+U (U = 1 eV on V) on a slab, with HSE06 for the band edges that are marked so", "program": "dft", "known_error": "Magnets with a gap are untested, and on ten faces of other crystals ionisation energies were on average 0.8 eV too low in r²SCAN and 0.4 eV off in HSE06, and up to 1.7 and 1.1 too low. No slab in those tests had a U."}, "notes": ["The slab was started in the crystal's magnetic order, and no other was tried at the face.", "The band edges are the crystal's own, and leave out the face's states in the gap.", "The moments are sizes, for each element's outermost atoms, however deep those lie. Each is within a sphere whose radius is about 0.4 of its atom's shortest bond, so a change in that bond at the face changes the value by that alone.", "The cut isn't flat, but goes round some atoms.", "The cut breaks 17.6 La–O (2.43 to 2.44 Å) bonds per nm², for the two new faces together.", "The slab is bare and stoichiometric. A learned potential (PET-OMat) chose its cut and starting positions, from which r²SCAN+U relaxed it, with its middle held. A reconstruction may have been missed.", "The remaining notes are on the crystal's structure and ground state.", "In our tests on oxides, the gap in r²SCAN with a U missed measured ones by 0.5 eV on average, and was about as often too wide as too narrow.", "r²SCAN+U can choose the wrong magnetic order, or give one to a crystal that really has none."], "caution": "Some of these results are doubtful; see the notes after them.", "values": {"surface_energy_J_per_m2": 1.05, "ionisation_energy_eV": 2.86, "electron_affinity_eV": 1.48, "ionisation_energy_hse06_eV": 3.62, "electron_affinity_hse06_eV": 0.99, "gap_at_face_eV": 1.15, "empty_surface_states_below_conduction_bottom_eV": 0.23, "tensile_surface_stress_averaged_over_directions_N_per_m": 0.3, "outer_atoms_move_out_from_slab_middle_A": {"O": -1.16}, "moment_within_spheres_of_topmost_atoms_μB": {"V": 1.45}, "their_moment_within_spheres_in_the_crystal_μB": {"V": 1.44}}, "structure": {"cell": {"a": 9.417, "b": 11.841, "c": 5.742}, "sites": [["La", "4a", 0, 0.1051, 0], ["La", "8b", 0.1945, 0.3928, 0.0368], ["V", "4a", 0, 0.3074, 0.5739], ["O", "4a", 0, 0.286, 0.2439], ["O", "4a", 0, 0.453, 0.7151], ["O", "8b", 0.1518, 0.2391, 0.7425], ["O", "8b", 0.1593, 0.012, 0.2712]], "relaxed_in": "r²SCAN+U (U = 1 eV on V)", "starting_structure": "a calculated one from the Alexandria database", "slab": {"atoms": 100, "thickness_A": 23.5, "surface_cell": {"a": 5.74, "b": 11.84, "gamma": 90.0}}}, "ground_state": {"method": "r²SCAN+U", "program": "dft", "energy_above_hull_meV_per_atom": 64, "magnetic_order": "ferromagnetic", "kind_of_order_is_decided_in_this_method": false}, "notes_on_the_results": {"notes": ["Relaxing forms new V–O bonds of 2.09 Å.", "It moves O atoms by up to 2.0 Å, so the values are of a face that has rearranged, and may no longer end as it was cut.", "In HSE06 the crystal and the slab may have their open shells in different states, so its band edges are less sure.", "In the slab's middle, the orbitals that have a U started from the crystal's own filling. Near its faces they went on from a thinner slab's, which had started from that too. The free atoms were slightly shaken. Some or all of the outer V ions ended in another filling than the crystal's. The outer ions' other fillings weren't searched, and one may lie lower.", "The remaining notes are on the crystal's structure and ground state.", "The magnetic order is undecided, since the lowest states are too close to rank with confidence.", "The gap depends on the order: in r²SCAN+U and on the same k-points, another state, with opposed spins and no net moment, has a gap that is 0.11 eV wider."]}, "run_times": {"this_property": ["The learned potential PET-OMat, first guess at the structure, which DFT may not use (20 atoms): 10 s on 4 vCPUs (AMD EPYC).", "The learned potential PET-OMat, screening and relaxations of candidate slabs, 4 runs: from 83 s (at most 96 atoms, 1 face) to 6.2 min (at most 96 atoms, 12 faces) on 16 vCPUs (AMD EPYC), summing to 14 min.", "r²SCAN+U relaxation in a fixed cell, 10 runs (spin-polarised): from 34 s (20 atoms, 48 k-points, 5 steps) to 18 min (120 atoms, 6 k-points, cell with vacuum, 9 steps) on 16 vCPUs, summing to 45 min.", "r²SCAN+U single point, 3 runs (20 atoms, 48 k-points, spin-polarised): 47 to 57 s each on 4 vCPUs (AMD EPYC), summing to 2.6 min.", "r²SCAN+U single point, 11 runs (spin-polarised): from 29 s (40 atoms, 6 k-points, cell with vacuum) to 11 min (120 atoms, 6 k-points, cell with vacuum) on 16 vCPUs (AMD EPYC), summing to 35 min.", "r²SCAN+U single point with band energies, 3 runs (spin-polarised, cell with vacuum): from 3.5 min (60 atoms, 12 k-points, bands at 29 k-points) to 15 min (120 atoms, 12 k-points, bands at 17 k-points) on 16 vCPUs (AMD EPYC), summing to 26 min.", "r²SCAN+U single point with band energies (20 atoms, 36 k-points, bands at 1 k-point, spin-polarised): 40 s on 4 vCPUs (AMD EPYC).", "HSE06 single point (20 atoms, 36 k-points, spin-polarised): 49 s on 16 vCPUs (AMD EPYC).", "HSE06 single point (40 atoms, 6 k-points, spin-polarised, cell with vacuum): 38 min on 16 vCPUs (AMD EPYC).", "HSE06 single point (60 atoms, 6 k-points, spin-polarised, cell with vacuum): 2.1 h on 32 vCPUs (AMD EPYC).", "HSE06 single point, unfinished (80 atoms, 6 k-points, spin-polarised, cell with vacuum): 5.0 h on 32 vCPUs (AMD EPYC).", "Together these used 269 vCPU-hours.", "These runs were for 3 cuts of its faces together."]}}